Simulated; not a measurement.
{"formula": "TiVAs2", "space_group": "P-3m1", "property": "electric field gradients and quadrupole couplings", "method": {"name": "r²SCAN", "program": "dft", "known_error": "In our tests on 74 crystals, none a known magnet or with a U, 83 quadrupole couplings lay typically 10% from the measured ones, but small ones can be far off, and in four salts with nearly degenerate d orbitals Fe's Mössbauer splittings were mostly 1.6 to 3 times too large."}, "notes": ["The gradients are for atoms at rest. Vzz is the tensor's principal value of largest size. A coupling is the size of eQVzz/h, for the isotope's tabulated quadrupole moment Q (Stone, IAEA, INDC(NDS)-0833, 2021).", "The gradients are those of the magnetic state, whose order, uneven filling of the orbitals or slight distortion can give a site a gradient or an asymmetry that the structure's symmetry forbids. Where it makes a site's atoms differ, the largest is given. An NQR line leaves out the hyperfine field of that order, which would split it.", "The remaining notes are on the crystal's structure and ground state.", "A non-collinear magnetic order, of which none was calculated, may be lower.", "r²SCAN can give a metal moments that are too large, or that the real one lacks, and can choose the wrong order."], "caution": "Some of these results are doubtful; see the notes after them.", "values": {"sites": {"Ti": {"Vzz_1e21_V_per_m2": -4.41, "asymmetry": 0.02, "isotope": "49Ti", "quadrupole_coupling_size_MHz": 26.4, "highest_NQR_line_MHz": 5.65}, "V": {"Vzz_1e21_V_per_m2": -2.04, "asymmetry": 0.02, "isotope": "51V", "quadrupole_coupling_size_MHz": 2.57, "highest_NQR_line_MHz": 0.55}, "As": {"Vzz_1e21_V_per_m2": 1.29, "asymmetry": 0.3, "Vzz_axis": "at 57° to its shortest bond (to V)", "isotope": "75As", "quadrupole_coupling_size_MHz": 9.67, "highest_NQR_line_MHz": 4.91}}}, "structure": {"cell": {"a": 3.62, "c": 6.082}, "sites": [["Ti", "1a", 0, 0, 0], ["V", "1b", 0, 0, 0.5], ["As", "2d", "1/3", "2/3", 0.2526]], "relaxed_in": "r²SCAN", "starting_structure": "a calculated one from the Materials Project"}, "ground_state": {"method": "r²SCAN", "program": "dft", "energy_above_hull_meV_per_atom": 6, "magnetic_order": "antiferromagnetic"}, "notes_on_the_results": {"notes": ["By Löwdin's projections, As's p orbital along the axis of Vzz holds 1.33 electrons, and the two across it 1.31 each on average. These counts move charge from anions to cations, so they compare only between sites with like neighbours, and to about 0.03 electron. In our tests an imbalance of under 0.2 electron followed the gradient poorly.", "At Ti and V, a coarser mesh of k-points may change the gradient by up to a quarter, or by 0.04 × 10²¹ V/m² where it is small.", "The remaining notes are on the crystal's structure and ground state.", "In its magnetic order, a distortion strains the crystal by up to 0.2% and shifts atoms by up to 0.04 Å, which is averaged out in the structure that is given."]}, "run_times": {"this_property": ["r²SCAN single point with electric field gradients, 2 runs (16 atoms, spin-polarised): 33 s (320 k-points) and 75 s (672 k-points) on 16 vCPUs (AMD EPYC).", "r²SCAN single point (16 atoms, 1,152 k-points, spin-polarised): 2.4 min on 16 vCPUs (AMD EPYC).", "Together these used 67 vCPU-minutes."]}}